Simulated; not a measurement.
{"formula": "SrAu2GeSe4", "space_group": "I222", "property": "spin–orbit splittings at the band edges", "method": {"name": "r²SCAN with spin–orbit coupling", "program": "dft", "known_error": "In our tests on 11 semiconductors with no atom heavier than tellurium, r²SCAN's split-off energies were typically 5% under the measured ones (in Carrier and Wei, arXiv:cond-mat/0403409), while its gaps are usually too narrow, and its spin splittings have had only one test against measurement (Sakano et al., arXiv:1205.3005)."}, "notes": ["The bands, and so the gap, were made self-consistent with spin–orbit coupling, with no atom moved.", "Coordinates of k are in the reciprocal axes of the conventional cell."], "caution": "The crystal's structure or ground state is in some doubt; see the notes after the results.", "structure": {"cell": {"a": 6.666, "b": 7.751, "c": 8.175}, "sites": [["Sr", "2a", 0, 0, 0], ["Au", "4h", 0.5, 0.3103, 0], ["Ge", "2d", 0, 0.5, 0], ["Se", "8k", 0.2009, 0.3219, 0.1726]], "relaxed_in": "r²SCAN+rVV10", "starting_structure": "a calculated one, made by putting other elements into a structure from the Materials Project or the Crystallography Open Database and relaxing it with the learned potential PET-OMat"}, "values": {"r²SCAN_gap_without_the_coupling_eV": 0.74, "r²SCAN_gap_with_the_coupling_eV": 0.71, "valence_top_at": "near k = (0.07, 0, 1)", "conduction_bottom_at": "zone-boundary point k = (0, 0, 1)", "valence_spin_splitting_meV": 28, "valence_spin_splitting_coefficient_α_eV_Å": 0.26, "conduction_spin_splitting_meV": 0, "conduction_spin_splitting_coefficient_α_eV_Å": 0.15}, "ground_state": {"method": "r²SCAN+rVV10", "program": "dft", "energy_above_hull_meV_per_atom": 33, "magnetic_order": "none"}, "notes_on_the_results": {"notes": ["Without the coupling, neither edge is a threefold level that lies clear of the other bands, so no split-off energy is given.", "Spins at the valence edge: the band's two branches lie 28 meV apart. The edge lies 0.069 Å⁻¹ from the zone-boundary point k = (0, 0, 1), where time reversal makes them meet, and 8.3 meV higher than the band there. Near that point they part by 2αk, with a linear coefficient α of 0.26 eV Å along [0 0 1], 0.21 along [1 0 0], and 0.16 at right angles to both. The spins point towards the point or away from it, in a radial pattern, one way where k lies along [0 0 1] and the other way where it lies across that. Their component along any one axis makes up at most 50% of their squared length, with each direction of k weighted by its splitting squared. Rashba's pattern makes up 0% of the spins' squared length, with the same weights.", "Spins at the conduction edge: the band's two branches lie within 1 meV of each other. Near the zone-boundary point k = (0, 0, 1) they part by 2αk, with a linear coefficient α of 0.15 eV Å along [0 0 1], 0.08 along [1 0 0], and next to nothing at right angles to both. The spins turn the opposite way to k as k goes round the point, in Dresselhaus's pattern. Their component along any one axis makes up at most 76% of their squared length, with each direction of k weighted by its splitting squared. Rashba's pattern makes up 0% of the spins' squared length, with the same weights.", "The remaining notes are on the crystal's structure and ground state.", "At its size, the gap in r²SCAN+rVV10 is typically 20 to 40% too narrow, by our tests, and can be under half the real one."]}, "run_times": {"this_property": ["r²SCAN single point, 2 runs (8 atoms): 9 s (45 k-points) and 16 s (192 k-points) on 4 vCPUs (AMD EPYC).", "r²SCAN single point with band energies, 2 runs (8 atoms, 108 k-points): 14 s (bands at 4 k-points) and 32 s (bands at 95 k-points) on 4 vCPUs (AMD EPYC).", "r²SCAN+SOC single point with band energies (8 atoms, 4×4×4 k-mesh, with a search for the band edges over many further k-points): 43 s on 16 vCPUs (AMD EPYC).", "Together these used 16 vCPU-minutes."]}}